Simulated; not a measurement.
{"formula": "Hf8ON2", "space_group": "C2/m", "property": "relaxed structure and formation energy", "method": {"name": "r²SCAN", "program": "dft", "known_error": "On compounds other than oxides and halides in our tests, it missed measured formation enthalpies by 0.06 eV per atom and volumes by 1.6% on average. Its competing phases and elements may have used any of our builds. Put on one zero, their energies agreed within 0.13 meV per atom in nine of ten, but about one magnetic run in fifty ended in another state."}, "notes": ["A learned potential took the relaxation's first steps, and DFT finished it. No distortion of lower symmetry was looked for, except any that an order of spins or orbitals brings, so the crystal may be unstable against one.", "The values with spin–orbit coupling rest on a further run, with no atom moved. All the others leave it out.", "The hull is built from a list of measured and predicted phases of these elements, in the same method. Most of those were relaxed by a learned potential and then loosely by DFT, which in a few left the potential's cell as it was.", "In our tests the cohesive energies of 22 transition metals missed by 0.4 eV per atom on average, and a compound carries its elements' errors in proportion.", "The states at the Fermi level are averaged over about 0.1 eV.", "A label such as Hf1 counts that element's sites, in the structure's order.", "The formation energy is relative to hcp Hf, O₂ molecules and N₂ molecules.", "Our list of phases has no other structure of this formula, so none was compared."], "values": {"formation_energy_eV_per_atom": -1.261, "energy_above_hull_meV_per_atom": 31, "cohesive_energy_eV_per_atom": 7.02, "band_gap_eV": 0.0, "states_at_fermi_level_per_eV_per_atom": 0.43, "unenhanced_sommerfeld_coefficient_mJ_per_K2_per_mol_of_atoms": 1.01, "density_g_per_cm3": 13.28, "volume_Å3_per_atom": 16.74, "magnetic_order": "none", "formation_energy_with_spin_orbit_eV_per_atom": -1.26, "band_gap_with_spin_orbit_eV": 0.0, "states_at_fermi_level_with_spin_orbit_per_eV_per_atom": 0.42, "dimensions_of_bonding": 3, "is_polar": false, "nearest_neighbours_Å": {"Hf–N": 2.15, "Hf–O": 2.19}, "neighbours": {"Hf1": "1 N at 2.15 Å, 1 O at 2.19 Å (N–Hf–O 143°) and 10 Hf at 2.95 to 3.26 Å", "Hf2": "3 N (1 at 2.28, 1 at 2.38 and 1 at 2.44 Å) and 12 Hf at 3.09 to 3.32 Å", "Hf3": "1 N at 2.17 Å, 1 O at 2.25 Å (N–Hf–O 139°) and 13 Hf (11 at 2.95 to 3.34 and 2 at 3.78 to 3.83 Å)", "O": "6 Hf (2 at 2.19 and 4 at 2.25 Å) [OHf₆ octahedron, angles 86 to 94°]", "N": "6 Hf at 2.15 to 2.44 Å [NHf₆ octahedron, uneven bonds]"}, "lowest_mixture_of_other_formulas": [{"formula": "Hf3N", "space_group": "P6_322", "share_of_atoms": 0.727, "formation_energy_eV_per_atom": -1.051, "structure_is_from": "Alexandria"}, {"formula": "Hf6O", "space_group": "P-31c", "share_of_atoms": 0.174, "formation_energy_eV_per_atom": -0.865, "structure_is_by_analogy": true}, {"formula": "HfO2", "space_group": "P2_1/c", "share_of_atoms": 0.099, "formation_energy_eV_per_atom": -3.802, "structure_is_from": "the Materials Project"}], "energy_above_that_mixture_meV_per_atom": 31}, "structure": {"cell": {"a": 10.079, "b": 7.569, "c": 4.828, "beta": 91.14}, "sites": [["Hf", "4i", 0.1735, 0, 0.7336], ["Hf", "4i", 0.3873, 0, 0.2465], ["Hf", "8j", 0.1065, 0.2142, 0.2397], ["O", "2a", 0, 0, 0], ["N", "4i", 0.3868, 0, 0.7403]], "relaxed_in": "r²SCAN", "before_relaxation": {"source": "a calculated one from the Alexandria database", "space_group": "C2/m", "cell": {"a": 10.117, "b": 7.612, "c": 4.83, "beta": 91.1}, "sites": [["Hf", "4i", 0.174, 0, 0.7344], ["Hf", "4i", 0.3879, 0, 0.2468], ["Hf", "8j", 0.1064, 0.2143, 0.2408], ["O", "2a", 0, 0, 0], ["N", "4i", 0.387, 0, 0.7414]]}}, "notes_on_the_results": {"notes": ["Through their 1 O and 1 N, Hf1 and Hf3 each share corners with 10 Hf (Hf–O/N–Hf 86 to 180°). Through its 3 N, Hf2 shares edges with 2 Hf, and corners with 11 Hf (Hf–N–Hf 87 to 180°).", "The relaxed crystal is itself among the listed phases, one from Alexandria.", "No lower state came from starting with parallel spins."]}, "run_times": {"relaxation_and_ground_state": ["The learned potential PET-MAD, first guess at the structure, which DFT may not use (11 atoms): 9 s on 4 vCPUs (Intel Xeon).", "r²SCAN single point, 5 runs (11 atoms): from 18 s (54 k-points, spin-polarised) to 69 s (192 k-points, spin-polarised, light settings) on 4 vCPUs, summing to 2.6 min.", "r²SCAN relaxation (11 atoms, 200 k-points, 6 steps): 21 s on 16 vCPUs (Intel Xeon).", "r²SCAN single point with band energies (11 atoms, 240 k-points, bands at 348 k-points): 3 s on one H100 GPU.", "r²SCAN single point with density of states (11 atoms, 90 k-points, 720-point k-mesh for the density of states): 27 s on 4 vCPUs (Intel Xeon 6975P-C).", "r²SCAN+SOC single point with density of states (11 atoms, 90 k-points, 720-point k-mesh for the density of states): 34 s on 16 vCPUs (AMD EPYC).", "Together these used 28 vCPU-minutes and 3 s of an H100."]}}